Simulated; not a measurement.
{"formula": "C4H14N2O6P2Zn2", "space_group": "P2_1/c", "property": "orbital make-up of the electronic states", "method": {"name": "r²SCAN+rVV10, with Löwdin's projections of the states", "program": "our DFT code", "known_error": "In our tests on 61 crystals, our DFT code and VASP agreed within 0.05 eV on a centre and 1 point on a share nine times in ten, but another choice of orbitals often changes a share by 10 to 60% of itself, and typically moves a centre by 0.1 eV, or by 0.3 for an early metal's d and 0.7 for a metal's p."}, "notes": ["Our DFT code projects the states on free atoms' orbitals, made orthogonal by Löwdin's method, and our own script averages over energy, so counts and shares are approximate.", "A shell's centre is the mean energy of the middle 80% of its filled states, over all its element's atoms, and its marks are the means around their 10% and 90% points. Its count includes its share of the bonds, so a formally empty shell has one too.", "What a shell has below the lowest energy that is counted, as in the 2s bands of N, O and F, is left out, so its count can be short.", "In our tests against measurement (in arXiv:1505.05245 and arXiv:2007.11150), r²SCAN put the d states of Zn and Cd 1.6 to 3.2 eV too high.", "Energies are from the valence-band top, and states are counted down to −12 eV, or −17 for Zn 3d. A shell may have gaps between its marks, so its centre is a mean and needn't be a level. Weight in a distant band can pull a mark far out, and the centre too.", "The shares of the highest filled and the lowest empty state are means over any states that are degenerate with them. Those within 0.3 eV can differ, since a flatter band nearby can outweigh that state.", "The remaining notes are on the crystal's structure and ground state.", "The gap in r²SCAN+rVV10 is typically 20 to 30% too narrow, by our tests."], "caution": "Some of these results are doubtful; see the notes after them.", "structure": {"cell": {"a": 8.289, "b": 8.046, "c": 7.929, "beta": 94.73}, "sites": [["N", "4e", 0.2113, 0.1457, 0.4383], ["H", "4e", 0.1434, 0.2515, 0.4301], ["H", "4e", 0.2077, 0.1064, 0.5606], ["H", "4e", 0.3497, 0.6587, 0.3679], ["H", "4e", 0.372, 0.2415, 0.2749], ["H", "4e", 0.3864, 0.5918, 0.1105], ["H", "4e", 0.4224, 0.2103, 0.9892], ["H", "4e", 0.4588, 0.5445, 0.8129], ["Zn", "4e", 0.1014, 0.5264, 0.7868], ["C", "4e", 0.3786, 0.1904, 0.4027], ["C", "4e", 0.4944, 0.0437, 0.4146], ["P", "4e", 0.1973, 0.6146, 0.419], ["O", "4e", 0.0945, 0.7286, 0.9213], ["O", "4e", 0.1282, 0.0121, 0.7873], ["O", "4e", 0.2301, 0.5375, 0.5938]], "relaxed_in": "r²SCAN+rVV10", "starting_structure": "a measured one from the Crystallography Open Database"}, "values": {"filled_shells": {"N 2p": {"electrons_per_atom": 4.1, "centre_eV": -4.61, "lower_mark_eV": -7.6, "upper_mark_eV": -0.7}, "H 1s": {"electrons_per_atom": 0.7, "centre_eV": -4.44, "lower_mark_eV": -8.7, "upper_mark_eV": -1.1}, "Zn 3d": {"electrons_per_atom": 9.9, "centre_eV": -3.86, "lower_mark_eV": -5.4, "upper_mark_eV": -1.7}, "C 2p": {"electrons_per_atom": 3.0, "centre_eV": -4.03, "lower_mark_eV": -7.5, "upper_mark_eV": -1.7}, "P 3p": {"electrons_per_atom": 1.4, "centre_eV": -5.11, "lower_mark_eV": -7.3, "upper_mark_eV": -2.5}, "O 2p": {"electrons_per_atom": 5.1, "centre_eV": -2.57, "lower_mark_eV": -6.2, "upper_mark_eV": -0.4}}, "shares_within_0.3_eV_of_the_valence_band_top_percent": {"O 2p": 78, "N 2p": 8, "Zn 3d": 8, "H 1s": 2, "C 2p": 2, "the rest": 2}, "shares_within_0.3_eV_of_the_conduction_band_bottom_percent": {"H 1s": 15, "O 2p": 7, "C 2p": 5, "P 3p": 4, "N 2p": 1, "the rest": 68}, "shares_of_the_highest_filled_state_percent": {"O 2p": 81, "Zn 3d": 9, "N 2p": 6, "C 2p": 2, "H 1s": 1, "the rest": 2}, "shares_of_the_lowest_empty_state_percent": {"H 1s": 15, "C 2p": 6, "O 2p": 6, "P 3p": 3, "N 2p": 2, "the rest": 68}}, "ground_state": {"method": "r²SCAN+rVV10", "program": "our DFT code", "energy_above_hull_meV_per_atom": 63, "magnetic_order": "none"}, "notes_on_the_results": {"notes": ["The rest of the states lies in shells that aren't named, such as most elements' outer s, or in no orbital, as between the atoms. At the conduction-band bottom it is so large that the named shells are a poor description. Most metals' empty p shells aren't projected on, so their neighbours' counts and shares take in part of that weight.", "The remaining notes are on the crystal's structure and ground state.", "Its volume ends 6% smaller than in the measured structure from which it began."]}, "run_times": {"this_property": ["Our DFT code, r²SCAN+rVV10 single point with density of states (60 atoms, 36 k-points, 7×7×7 k-mesh for the density of states): 78 s on 16 vCPUs (AMD EPYC)."]}}